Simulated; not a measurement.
{"formula": "BaAg3S3", "space_group": "P6_3/m", "property": "electric field gradients and quadrupole couplings", "method": {"name": "r²SCAN+rVV10", "program": "dft", "known_error": "In our tests on 74 crystals, 83 quadrupole couplings of various elements lay typically 10% from the measured ones, and within 25% four times in five, though small ones can be far off."}, "notes": ["The gradients are for atoms at rest. Vzz is the tensor's principal value of largest size. A coupling is the size of eQVzz/h, for the isotope's tabulated quadrupole moment Q (Stone, IAEA, INDC(NDS)-0833, 2021)."], "caution": "Some of these results are doubtful; see the notes after them.", "structure": {"cell": {"a": 9.904, "c": 4.186}, "sites": [["Ag", "6h", 0.3314, 0.0348, 0.25], ["Ba", "2c", "1/3", "2/3", 0.25], ["S", "6h", 0.4132, 0.3105, 0.25]], "relaxed_in": "r²SCAN+rVV10", "starting_structure": "a calculated one from the Alexandria database"}, "values": {"sites": {"Ag": {"Vzz_1e21_V_per_m2": 11.9, "asymmetry": 0.28}, "Ba": {"Vzz_1e21_V_per_m2": -5.98, "asymmetry": 0.0, "isotope": "137Ba", "quadrupole_coupling_size_MHz": 34.1, "highest_NQR_line_MHz": 17.1}, "S": {"Vzz_1e21_V_per_m2": -6.34, "asymmetry": 0.61, "Vzz_axis": "at right angles to c", "isotope": "33S", "quadrupole_coupling_size_MHz": 10.6, "highest_NQR_line_MHz": 5.63}}}, "ground_state": {"method": "r²SCAN+rVV10", "program": "dft", "energy_above_hull_meV_per_atom": 123, "magnetic_order": "none"}, "notes_on_the_results": {"notes": ["By Löwdin's projections, S's p orbital along the axis of Vzz holds 1.72 electrons, and the two across it 1.58 each on average. These counts move charge from anions to cations, so they compare only between sites with like neighbours, and to about 0.03 electron. In our tests an imbalance of under 0.2 electron followed the gradient poorly.", "At Ag and Ba, a coarser mesh of k-points may change the gradient by up to a quarter, or by 0.04 × 10²¹ V/m² where it is small."]}, "run_times": {"this_property": ["r²SCAN+rVV10 single point with electric field gradients, 2 runs (14 atoms): 18 s (735 k-points) and 35 s (300 k-points) on 16 vCPUs (Intel Xeon).", "r²SCAN+rVV10 single point (14 atoms, 300 k-points): 21 s on 16 vCPUs (Intel Xeon).", "Together these used 20 vCPU-minutes."]}}